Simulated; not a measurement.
{"formula": "TiCuGe2", "space_group": "P4/nmm", "property": "Bader charges", "method": {"name": "r²SCAN, with Bader's analysis of the density", "program": "our DFT code", "known_error": "In our tests on over 100 crystals, our DFT code's and VASP's mean charges of an element differed by 0.01 e in the median, and by about 0.3 e at most, in perchlorates, where our DFT code's match a calculation with all the electrons."}, "notes": ["Sites are numbered by element in the order of the structure's list, and are given only where an element's atoms differ by 0.05 e or more.", "A Bader charge is not an oxidation state: in a salt it's usually smaller, and in an alloy it also counts how the atoms share the space.", "Our own script averages the atoms' charges, and gives any maximum of the density on a bond between two like atoms of a non-metal or metalloid to those atoms.", "Electrons between the atoms, as in an electride, count as an atom's unless the density has a maximum there."], "values": {"mean_charges_e": {"Ti": 1.35, "Cu": -0.16, "Ge": -0.59}, "charges_of_unlike_sites_e": {"Ge1": -0.5, "Ge2": -0.69}, "mean_basin_volumes_Å3": {"Ti": 10.6, "Cu": 12.6, "Ge": 18.1}}, "structure": {"origin_choice": 2, "cell": {"a": 3.676, "c": 8.796}, "sites": [["Ti", "2c", 0.25, 0.25, 0.2662], ["Cu", "2a", 0.75, 0.25, 0], ["Ge", "2b", 0.75, 0.25, 0.5], ["Ge", "2c", 0.25, 0.25, 0.814]], "relaxed_in": "r²SCAN", "starting_structure": "a calculated one from the Alexandria database"}, "ground_state": {"method": "r²SCAN", "program": "our DFT code", "energy_above_hull_meV_per_atom": 21, "magnetic_order": "none"}, "run_times": {"this_property": ["Our DFT code, r²SCAN single point with Bader charges (8 atoms, 726 k-points): 24 s on 4 vCPUs (AMD EPYC)."]}}